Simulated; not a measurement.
{"formula": "TiGe2", "space_group": "Fddd", "property": "Bader charges", "method": {"name": "r²SCAN, with Bader's analysis of the density", "program": "our DFT code", "known_error": "In our tests on over 100 crystals, our DFT code's and VASP's mean charges of an element differed by 0.01 e in the median, and by about 0.3 e at most, in perchlorates, where our DFT code's match a calculation with all the electrons."}, "notes": ["A Bader charge is not an oxidation state: in a salt it's usually smaller, and in an alloy it also counts how the atoms share the space.", "Our own script averages the atoms' charges, and gives any maximum of the density on a bond between two like atoms of a non-metal or metalloid to those atoms.", "Electrons between the atoms, as in an electride, count as an atom's unless the density has a maximum there.", "The remaining notes are on the crystal's structure and ground state.", "A real form can lie above another if it is made at high pressure or temperature. DFT can also misrank two forms, as r²SCAN puts rutile above anatase, and hcp Co above bcc."], "caution": "The crystal's structure or ground state is in some doubt; see the notes after the results.", "values": {"mean_charges_e": {"Ti": 1.27, "Ge": -0.63}, "mean_basin_volumes_Å3": {"Ti": 10.7, "Ge": 18.4}}, "structure": {"origin_choice": 2, "cell": {"a": 5.037, "b": 8.624, "c": 8.744}, "sites": [["Ti", "8a", 0.125, 0.125, 0.125], ["Ge", "16f", 0.125, 0.457, 0.125]], "relaxed_in": "r²SCAN", "starting_structure": "a calculated one from the Materials Project"}, "ground_state": {"method": "r²SCAN", "program": "our DFT code", "energy_above_hull_meV_per_atom": 49, "magnetic_order": "none"}, "notes_on_the_results": {"notes": ["The remaining notes are on the crystal's structure and ground state.", "Another structure of this formula, one built by analogy with a form of HfGe₂, in space group Cmcm, lies 10 meV per atom below the crystal."]}, "run_times": {"this_property": ["Our DFT code, r²SCAN single point with Bader charges (6 atoms, 10×10×10 k-mesh): 24 s on 4 vCPUs (Intel Xeon)."]}}